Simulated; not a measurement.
{"subject": "Segregation of S in place of Rh to the Σ5 (310)[001] symmetric tilt boundary of RhAl (CsCl type)", "series": ["Guests in place of Rh at the Σ5 (310)[001] symmetric tilt boundary of RhAl (CsCl type), in which the guest changes", "S in place of Rh at the grain boundaries of RhAl (CsCl type), in which the boundary changes"], "method": "Plane-wave PAW r²SCAN, at a cutoff of 450 eV, with no spin–orbit coupling, zero-point energy or entropy. The periodic cell has 156 sites and one guest for every 0.84 nm² of the boundary, 8.9 Å from its images. Its size is fixed, and its second boundary, whose atoms are held, is 12.7 Å away. The learned potential PET-MAD proposed forms at the boundary from 34 starts. r²SCAN relaxed 7 of those forms, mostly the likeliest to be lowest. The perfect crystal, in a cell of 128 sites, was searched likewise. Throughout, the perfect crystal included, the guest replaces one Rh atom. It may prefer another sort of site, which isn't compared here. A guest beside a vacancy wasn't tried, and a large one may lie lower there. Relaxations ran to 0.015 eV/Å, looser than the program's default, on 5 k-points with a Gaussian smearing of 0.25 eV. Each energy is a single point on 27 k-points, at a smearing of 0.15 eV, with a search for lower electronic states, extrapolated to no smearing. In those the program solves a few k-points and interpolates to the rest, which isn't its default, and the search's trials take a coarser mesh. The other cells' meshes are about as dense. The other methods are such single points on r²SCAN's lowest structures, scaled to their own volume of RhAl: PBEsol (360 eV, lengths × 0.9977) and RPBE (360 eV, lengths × 1.0142). Neighbours are an element's atoms up to 1.25 times as far as its nearest. A segregation energy is a form's energy less that of the guest's lowest form in the perfect crystal, so a negative one means that the boundary binds it. The perfect crystal's lowest form was also relaxed in r²SCAN in a cell of 432 sites. That changes its lowest energy by -0.16 eV in r²SCAN, and the segregation energies count from there. PBEsol and RPBE take r²SCAN's change. Whether the guest would dissolve or precipitate isn't tested.", "known_errors": "In our tests on 6 cases in conducting compounds, twice the area moved the lowest segregation energy by 0.03 eV on average (3% of the mean size, and at most 0.05 eV), and the change in the work of separation by 0.02 eV on average (2% of the mean size, and at most 0.03 eV). Harder searches on other potentials found a form over 0.05 eV lower, in the bulk or at the boundary, in 1 of 20 random cases, and on the faces in 1 of 20. The wider cells were of NiAl, RuAl and TiN, the searches were in those, ZrN and TaN, and neither had a silicide or an antisite. ", "lab_check": "Too few measurements could be compared to pass or fail our segregation energies in conducting compounds. Against the only one, a loosely measured free energy in NiAl, r²SCAN bound the guest too strongly, by 438% of the measured size.", "clean_boundary": {"method": "r²SCAN", "crystal": "CsCl type", "sigma": 5, "disorientation_deg": 36.87, "energy_J_m2": 1.503, "excess_volume_A": 0.47, "work_of_separation_J_m2": 3.5, "roomiest_hole_radius_A": 2.24, "roomiest_hole_radius_in_the_bulk_A": 1.67, "repeat_in_coincidence_cells": 1, "found_by": "A search of 1,000 trials on interatomic potentials, ranked by the learned PET-MAD, varied the grains' slide, the boundary's number of atoms and its repeat, at the crystal's composition. r²SCAN relaxed the lowest candidates, and this is the lowest of those that ended soundly, or the simplest that ties with it."}, "in_the_perfect_crystal": [{"form": "in place of Rh", "r²SCAN": {"site_without_the_guest": {"neighbours": "8 Al at a mean 2.58 Å and 6 Rh at a mean 2.98 Å", "Voronoi_volume_A3": 13.2}, "guest_off_that_site_A": 0.44, "guest_to_neighbours_A": {"Al": [2.41, 2.41, 2.43, 2.44, 2.81, 2.81, 2.83, 2.84], "Rh": [2.55, 3.05, 3.07, 3.08, 3.11]}, "guest_Voronoi_volume_A3": 13.4, "largest_move_of_the_host_A": 0.08, "guest_Bader_charge_e": -1.59}}], "at_the_boundary": [{"form": "in place of Rh, 0.9 Å from the plane", "such_places_per_nm2": 7.13, "r²SCAN": {"site_without_the_guest": {"neighbours": "6 Al at a mean 2.56 Å and 5 Rh at a mean 2.87 Å", "Voronoi_volume_A3": 14.3}, "guest_off_that_site_A": 0.72, "guest_to_neighbours_A": {"Rh": [2.27, 2.47], "Al": [2.3, 2.62, 2.68, 2.76]}, "guest_Voronoi_volume_A3": 15.2, "largest_move_of_the_host_A": 0.19, "guest_Bader_charge_e": -1.15, "segregation_energy_eV": -2.05}}, {"form": "in place of Rh, on the plane (the roomiest site)", "such_places_per_nm2": 3.56, "r²SCAN": {"site_without_the_guest": {"neighbours": "8 Al at a mean 2.66 Å and 6 Rh at a mean 3.14 Å", "Voronoi_volume_A3": 15.0}, "guest_off_that_site_A": 1.18, "guest_to_neighbours_A": {"Rh": [2.38, 2.38, 2.55], "Al": [2.48, 2.48, 2.77, 2.77]}, "guest_Voronoi_volume_A3": 16.1, "largest_move_of_the_host_A": 0.29, "guest_Bader_charge_e": -1.04, "segregation_energy_eV": -1.84}}, {"form": "in place of Rh, 1.4 Å from the plane", "such_places_per_nm2": 7.13, "r²SCAN": {"site_without_the_guest": {"neighbours": "8 Al at a mean 2.61 Å and 5 Rh at a mean 2.98 Å", "Voronoi_volume_A3": 13.9}, "guest_off_that_site_A": 1.05, "guest_to_neighbours_A": {"Al": [2.22, 2.32, 2.55], "Rh": [2.4, 2.71]}, "guest_Voronoi_volume_A3": 15.4, "largest_move_of_the_host_A": 0.46, "guest_Bader_charge_e": -1.51, "segregation_energy_eV": -1.76}}, {"form": "off its site, 2.6 Å from the plane, with one Rh site (the tightest) left empty 1.6 Å away", "such_places_per_nm2": 7.13, "r²SCAN": {"site_without_the_guest": {"neighbours": "8 Al at a mean 2.58 Å and 6 Rh at a mean 3.01 Å", "Voronoi_volume_A3": 13.3}, "guest_off_that_site_A": 1.56, "guest_to_neighbours_A": {"Rh": [2.36, 2.42], "Al": [2.39, 2.48, 2.49, 2.72]}, "guest_Voronoi_volume_A3": 15.1, "largest_move_of_the_host_A": 1.38, "guest_Bader_charge_e": -1.26, "segregation_energy_eV": -0.97}}], "lowest_form": {"segregation_energy_eV": {"r²SCAN": -2.05, "PBEsol": -1.85, "RPBE": -1.71}, "agreement": "The methods agree on the sign. In r²SCAN, PBEsol and RPBE the boundary binds the guest. They span 0.34 eV, or 17% of the largest."}, "cohesion": {"method": "The cell is parted at a weak cut, though not the weakest, by 13 Å of vacuum, with a dipole correction, and relaxed. The change in the work of separation is the guest's energy on the faces less that in its lowest form at the boundary (Rice and Wang's measure), so a positive one strengthens it and a negative one embrittles it. This is ideal brittle parting, with no plasticity, and it matters only as far as the guest gathers there. r²SCAN relaxed 2 of the potential's forms on the faces.", "lab_check": "Too few measurements could be compared to pass or fail our changes to cohesion in conducting compounds. r²SCAN had the right sign for 0 of 2 guests that mechanical tests find to strengthen NiAl's boundaries, or for 2 of 2 with the guest left where the cut finds it. No other compound was checked.", "with_the_guest_in_its_lowest_form_on_or_just_under_either_face": {"form": "0.6 Å beyond the outermost plane of a face that ends in Rh, with one Rh site left empty 2.8 Å away", "r²SCAN": {"site_without_the_guest": {"neighbours": "4 Al at a mean 2.46 Å and 3 Rh at a mean 2.92 Å"}, "guest_off_that_site_A": 2.82, "guest_to_neighbours_A": {"Al": [2.27, 2.27], "Rh": [2.51]}, "largest_move_of_the_host_A": 0.09, "guest_Bader_charge_e": -1.31, "change_in_work_function_eV": 0.25, "segregation_energy_eV": -5.09}, "change_in_work_of_separation_eV_per_guest": {"r²SCAN": -3.04, "PBEsol": -2.69, "RPBE": -2.73}, "at_this_coverage": {"r²SCAN": {"J_m2": -0.58, "percent_of_the_clean_work": -16.5}}, "agreement": "The methods agree on the sign. In r²SCAN, PBEsol and RPBE it lowers the work of this parting, which may not be the easiest. They span 0.35 eV, or 12% of the largest."}, "with_the_guest_left_where_that_cut_finds_it": {"form": "in place of Rh, 0.6 Å beyond the outermost plane of a face that ends in Rh", "r²SCAN": {"site_without_the_guest": {"neighbours": "4 Al at a mean 2.46 Å and 3 Rh at a mean 2.92 Å"}, "guest_off_that_site_A": 1.2, "guest_to_neighbours_A": {"Rh": [2.32], "Al": [2.34, 2.44]}, "largest_move_of_the_host_A": 0.28, "guest_Bader_charge_e": -1.24, "change_in_work_function_eV": 0.42, "segregation_energy_eV": -4.96}, "change_in_work_of_separation_eV_per_guest": {"r²SCAN": -2.91, "PBEsol": -2.69, "RPBE": -2.6}, "at_this_coverage": {"r²SCAN": {"J_m2": -0.55, "percent_of_the_clean_work": -15.8}}, "agreement": "The methods agree on the sign. In r²SCAN, PBEsol and RPBE it lowers the work of this parting, which isn't the easiest. They span 0.31 eV, or 11% of the largest."}}, "structure": {"about": "The lowest form at the boundary, relaxed in r²SCAN, in Å, from the guest outwards. The boundary is normal to z.", "cell": [[8.936, 0.0, 0.0], [0.0, 9.419, 0.0], [0.0, 0.0, 25.427]], "atoms": "S 0.00 0.00 0.00; Rh -0.45 0.30 2.20; Al 1.05 -1.71 -1.11; Rh 2.42 0.31 -0.36; Al 0.93 1.23 -2.12; Al 0.99 2.30 0.96; Al -2.02 -1.56 -1.05; Rh -0.51 -2.78 0.98; Al -1.98 1.19 -2.07; Al -2.02 2.22 0.94; Rh -0.54 -0.67 -3.13; Rh 2.46 0.35 2.24; Rh -0.54 3.14 -1.16; Al 1.01 -1.62 2.90; Rh -3.54 0.32 -0.38; Rh 2.49 -2.74 0.94; Al -2.02 -1.58 2.88; Rh 2.45 -0.70 -3.09; Rh -0.53 -3.39 -2.14; Rh 2.45 3.10 -1.14; Rh -3.48 0.35 2.19; Al 0.98 1.23 4.00; Rh -0.51 3.12 3.00; Al 3.95 -1.60 -1.02; Rh -3.48 -2.67 0.92; Al 0.96 -4.42 -0.38; Rh -0.53 2.14 -4.02; Al 3.94 2.17 0.93; Al -2.00 1.22 3.98; Al 3.93 1.21 -2.14; Rh -3.50 -0.69 -3.09; Rh 2.48 -3.49 -2.16; Rh -3.50 3.10 -1.14; Al -2.01 -4.40 -0.38; Al 0.96 -2.55 -4.04; Rh -0.52 -0.68 4.93; Rh 2.47 3.12 3.02; Al 0.99 -4.41 2.25; Al 0.96 0.24 -4.96; Al 3.96 -1.57 2.86; Al 0.96 4.02 -3.05; Rh 2.45 2.14 -4.03; Al -2.01 -2.55 -4.04; Rh -0.51 -3.45 4.00; Al -2.01 -4.41 2.24; Al -2.01 0.24 -4.96; Rh -3.50 -3.46 -2.15; Al -2.01 4.02 -3.05; Rh -3.49 3.12 3.02; Rh 2.47 -0.69 4.95; Rh -3.50 2.13 -4.03; Al 3.96 1.21 3.99; Rh 2.48 -3.45 4.00; Al 3.96 -4.43 -0.37; Rh -3.49 -0.69 4.94; Al 3.95 -2.54 -4.03; Rh -0.52 -1.66 -5.97; Rh -0.51 2.15 5.89; Rh -3.49 -3.44 4.00; Al 3.95 0.24 -4.95; Al 3.97 -4.41 2.24; Al 3.96 3.99 -3.05; Al 0.98 4.02 4.91; Al 0.98 -2.54 5.88; Rh 2.46 -1.65 -5.93; Al -2.00 4.02 4.90; Rh -0.52 -4.46 -4.94; Al -2.00 -2.54 5.88; Al 0.96 3.07 -5.91; Rh 2.47 2.14 5.89; Al 0.98 0.24 6.80; Rh -0.52 1.18 -6.83; Al -2.01 3.07 -5.91; Rh -3.50 -1.65 -5.93; Al -2.00 0.24 6.80; Rh 2.46 -4.46 -4.94; Rh -3.49 2.14 5.89; Rh 2.46 1.18 -6.83; Al 3.96 4.02 4.91; Rh -3.50 -4.46 -4.94; Al 3.96 -2.54 5.88; Al 3.95 3.07 -5.91; Rh -3.50 1.18 -6.84; Al 0.97 -3.56 -6.85; Al 3.96 0.24 6.81; Al 0.97 -0.70 -7.83; Rh -0.51 -1.64 7.77; Al -2.01 -3.56 -6.85; Al -2.01 -0.70 -7.83; Rh -0.51 -4.45 6.79; Rh 2.46 -1.64 7.78; Al 0.98 3.08 7.77; Rh 2.47 -4.45 6.79; Al -2.00 3.08 7.77; Al 3.95 -3.56 -6.84; Rh -3.49 -1.64 7.78; Rh -0.52 4.01 -7.77; Rh -0.51 1.18 8.69; Al 3.95 -0.70 -7.82; Rh -3.49 -4.45 6.79; Al 0.97 2.11 -8.73; Rh 2.46 4.01 -7.77; Rh 2.46 1.18 8.69; Rh -0.52 -2.66 -8.75; Al -2.01 2.11 -8.73; Al 3.96 3.08 7.77; Rh -3.50 4.01 -7.77; Rh -3.49 1.18 8.69; Al 0.98 -3.55 8.69; Rh 2.46 -2.65 -8.73; Al -2.00 -3.55 8.69; Rh -0.52 0.21 -9.71; Al 0.97 -0.70 9.67; Rh -3.50 -2.65 -8.73; Al 3.95 2.11 -8.73; Al -2.00 -0.70 9.67; Rh 2.46 0.21 -9.71; Al 3.95 -3.55 8.69; Rh -3.50 0.21 -9.71; Rh -0.51 4.02 9.62; Al 3.95 -0.70 9.67; Al 0.97 -1.69 -10.49; Rh 2.46 4.02 9.62; Al -2.01 -1.69 -10.49; Al 0.97 2.11 10.58; Al 0.97 -4.52 -9.85; Rh -0.52 -2.65 10.58; Rh -0.52 2.99 -10.50; Al -2.01 2.11 10.58; Rh -3.49 4.02 9.62; Al -2.01 -4.52 -9.85; Rh 2.46 -2.65 10.58; Rh 2.46 2.99 -10.50; Al 3.95 -1.69 -10.49; Rh -3.49 -2.65 10.58; Rh -3.50 2.99 -10.50; Al 3.95 2.11 10.58; Al 3.95 -4.52 -9.85; Rh -0.52 0.21 11.56; Rh 2.46 0.21 11.56; Al 0.97 1.16 -11.79; Al -2.01 1.16 -11.79; Rh -3.50 0.21 11.56; Rh -0.52 -3.40 -11.79; Al 3.95 1.16 -11.79; Al 0.97 -1.69 12.34; Rh 2.46 -3.40 -11.79; Al 0.97 -4.52 11.70; Al -2.01 -1.69 12.34; Al -2.01 -4.52 11.70; Rh -0.52 2.99 12.34; Rh -3.50 -3.40 -11.79; Rh 2.46 2.99 12.34; Al 3.95 -1.69 12.34; Al 3.95 -4.52 11.70; Rh -3.50 2.99 12.34"}, "run_times": ["relaxations with the learned potential PET-MAD, which propose the guest's sites, 3 runs (128 to 156 atoms): 75 to 200 s each on 16 vCPUs (AMD EPYC, Intel Xeon).", "r²SCAN relaxation, 14 runs (128 to 156 atoms): 104 to 871 s each on 8 vCPUs (AMD EPYC, Intel Xeon).", "r²SCAN single point, with a search for lower electronic states, in the DFT code, 5 runs (128 to 432 atoms): 32 to 130 s each on one H100.", "r²SCAN single point, with a search for lower electronic states, in the DFT code, 7 runs (128 to 156 atoms): 32 to 68 s each on one H200.", "PBEsol stresses of the perfect crystal, for its lattice, in the DFT code (2 atoms): 10 s on 16 vCPUs (AMD EPYC).", "PBEsol single point, with a search for lower electronic states, in the DFT code (128 atoms): 101 s on 16 vCPUs (AMD EPYC).", "PBEsol single point, with a search for lower electronic states, in the DFT code, 2 runs (128 to 156 atoms): 21 to 31 s each on one H100.", "RPBE stresses of the perfect crystal, for its lattice, in the DFT code (2 atoms): 8 s on 16 vCPUs (AMD EPYC).", "RPBE single point, with a search for lower electronic states, in the DFT code (128 atoms): 82 s on 16 vCPUs (AMD EPYC).", "RPBE single point, with a search for lower electronic states, in the DFT code, 5 runs (128 to 156 atoms): 17 to 36 s each on one H200.", "r²SCAN single point, with a search for lower electronic states, in the DFT code, 2 runs (128 to 156 atoms): 207 to 1,532 s each on 16 vCPUs (AMD EPYC, Intel Xeon).", "PBEsol single point, with a search for lower electronic states, in the DFT code, 4 runs (156 atoms): 23 to 37 s each on one H200.", "r²SCAN relaxation (156 atoms): 18 s on one H200.", "r²SCAN relaxation (156 atoms): 371 s on 16 vCPUs (AMD EPYC).", "r²SCAN relaxation, 3 runs (156 to 432 atoms): 13 to 20 s each on one H100.", "RPBE single point, with a search for lower electronic states, in the DFT code (156 atoms): 34 s on one H100."]}